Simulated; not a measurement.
{"formula": "Ba5PtAu2O", "space_group": "Cmc2_1", "property": "orbital make-up of the electronic states", "method": {"name": "r²SCAN, with Löwdin's projections of the states", "program": "our DFT code", "known_error": "In our tests on 61 crystals, our DFT code and VASP agreed within 0.05 eV on a centre and 1 point on a share nine times in ten, but another choice of orbitals often changes a share by 10 to 60% of itself, and typically moves a centre by 0.1 eV, or by 0.3 for an early metal's d and 0.7 for a metal's p."}, "notes": ["Our DFT code projects the states on free atoms' orbitals, made orthogonal by Löwdin's method, and our own script averages over energy, so counts and shares are approximate.", "A shell's centre is the mean energy of the middle 80% of its filled states, over all its element's atoms, and its marks are the means around their 10% and 90% points. Its count includes its share of the bonds, so a formally empty shell has one too.", "What a shell has below the lowest energy that is counted, as in the 2s bands of N, O and F, is left out, so its count can be short.", "Energies are from the Fermi level, and states are counted down to −12 eV, or −17 for Ba 5p. A shell may have gaps between its marks, so its centre is a mean and needn't be a level. Weight in a distant band can pull a mark far out, and the centre too.", "Densities of states are of both spins, and are converged to about 5%, except beside narrow peaks and in dips. Those at the Fermi level are averaged over about 0.1 eV, so beside a steep edge they take in its tail.", "The rest of the states lies in shells that aren't named, such as most elements' outer s, or in no orbital, as between the atoms. Most metals' empty p shells aren't projected on, so their neighbours' counts and shares take in part of that weight.", "The empty d shell of Ba is projected on for the shares, and not for the counts.", "The d shell of Ba is wide enough to take in part of the neighbours' states, so its weight at the Fermi level can be too high.", "These states are calculated without spin–orbit coupling, which would split Au 5d, Ba 5p and Pt 5d."], "values": {"filled_shells": {"Ba 5p": {"electrons_per_atom": 5.9, "centre_eV": -14.05, "lower_mark_eV": -14.4, "upper_mark_eV": -13.6}, "Pt 5d": {"electrons_per_atom": 9.5, "centre_eV": -2.91, "lower_mark_eV": -3.2, "upper_mark_eV": -2.8}, "Au 5d": {"electrons_per_atom": 9.9, "centre_eV": -4.46, "lower_mark_eV": -4.6, "upper_mark_eV": -4.3}, "O 2p": {"electrons_per_atom": 5.2, "centre_eV": -3.6, "lower_mark_eV": -4.0, "upper_mark_eV": -3.2}}, "states_at_the_fermi_level_per_eV_per_atom": 0.48, "mean_states_per_eV_per_atom_in_ranges_from_the_fermi_level": {"−1.5 to 0 eV": 0.3, "−0.3 to 0 eV": 0.58, "0 to 0.3 eV": 0.5, "0 to 1.5 eV": 0.86}, "shares_at_the_fermi_level_percent": {"Ba 5d": 61, "O 2p": 1, "Pt 5d": 1, "Au 5d": 1, "the rest": 36}, "states_at_the_fermi_level_per_eV_per_atom_of_its_element": {"Ba 5d": 0.52, "Pt 5d": 0.048, "Au 5d": 0.02, "O 2p": 0.048}}, "structure": {"cell": {"a": 4.551, "b": 19.596, "c": 14.023}, "sites": [["Ba", "4a", 0, 0.0066, 0], ["Ba", "4a", 0, 0.1543, 0.2502], ["Ba", "4a", 0, 0.1748, 0.6173], ["Ba", "4a", 0, 0.2084, 0.9192], ["Ba", "4a", 0, 0.469, 0.2332], ["Pt", "4a", 0, 0.3091, 0.2716], ["Au", "4a", 0, 0.37, 0.5714], ["Au", "4a", 0, 0.3873, 0.9182], ["O", "4a", 0, 0.0462, 0.6537]], "relaxed_in": "r²SCAN", "starting_structure": "a calculated one from the Alexandria database"}, "ground_state": {"method": "r²SCAN", "program": "our DFT code", "energy_above_hull_meV_per_atom": 42, "magnetic_order": "none"}, "notes_on_the_results": {"notes": ["Within 1.5 eV of the Fermi level the density of states, per eV and atom and averaged over about 0.1 eV, is highest (1.43) at +1.40 eV. Unaveraged, it is under 0.002, as in a gap or a very light band, from about −2.62 to −1.02 eV."]}, "run_times": {"this_property": ["Our DFT code, r²SCAN single point with density of states, 2 runs (18 atoms, 192 k-points, 1,125-point k-mesh for the density of states): 4.6 to 5.1 min each on 16 vCPUs (AMD EPYC).", "Of these, the runs added for the analysis of the shells (methods run: r²SCAN) used 81 vCPU-minutes.", "Of these, the runs added for the analysis of the Fermi level (methods run: r²SCAN) used 74 vCPU-minutes.", "A calculation may also rest on runs that weren't added for it."]}}